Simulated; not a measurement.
{"molecule": "Nb(NMe2)5", "what": "How pentakis(dimethylamido)niobium ionises, takes up an electron and breaks into ions, in the gas", "formula": "C10H30N5Nb", "ligands": {"NMe2": "dimethylamido"}, "about": "Each species is calculated as one molecule in vacuum, in its lowest form found. Molecules are chosen to fill series, and some have never been made.", "series": ["The ions of NbX5, in the gas", "The ions of Nb(NMe2)ₙ, in the gas", "Ions by the loss of X from NbX5, in the gas", "Ions by the loss of NMe2 from Nb(NMe2)ₙ, in the gas"], "method": {"program": "PySCF 2.15.1, with density fitting. Our own code converges most of its orbitals, by direct minimisation, moves the atoms, and does some of its sums in a faster order.", "structures": "Relaxed in ωB97X-D3(BJ) and def2-TZVP (def2-SVP on C and H past 12 atoms), with core potentials beyond Kr, and with diffuse s and p functions for an anion. Differences of its forces gave the harmonic vibrations. Hirshfeld's charges and spins rest on spherical, spin-restricted Hartree–Fock atoms in their ground configurations, with fractional fillings.", "search": "A neutral's shapes, conformers and spins were searched with the learned potential OrbMol-v2, and then with DFT. Each ion was relaxed in its likely spins, first in def2-SVP, from the neutral's structure, from forms that the potential proposed and, with up to 8 atoms, from stretched and bent ones. NMe2⁺ also started with a hydrogen moved on to the radical's N, O or S. An ion is given in the lowest form that any start reached, even if its bonds changed. Other isomers weren't searched for, and may lie lower.", "energies": "Differences of single points on those structures, with all electrons and scalar relativity (X2C), in x2c-TZVPPall with diffuse s, p and d functions (on H, x2c-TZVPall with a diffuse s). Each electronic state is the lowest found in ωB97X-D3(BJ), and the other methods start from it. Open shells are unrestricted, and so is a singlet where that was found to lower it. The main method is ωB97M-V, whose VV10 term is added after convergence, and B2GP-PLYP is a double hybrid. Each species has the spin that is lowest in ωB97M-V, unless all three other functionals put another lower. PBE0, and r²SCAN more so, tend to spread a hole or an extra electron too widely, which makes such ions too stable. An anion counts only if it holds its electron, in ωB97M-V and at its own structure, since the energy of one that doesn't depends on the basis.", "shared_terms": "Every method's value includes the same spin–orbit shift, from two-component X2C with Boettger's screening, in a split-valence basis, with 30% exact and 70% non-collinear Slater exchange, whose spin part is scaled where a transition metal's spin would otherwise change. In tests that scaling itself lowered a state by up to 0.14 eV (2% of an ionisation energy), and which states had it isn't recorded. The shift can also miss much of a degenerate level's lowering, which matters most in small radicals of heavy metals. Adiabatic values and thresholds are for 0 K, with the same unscaled zero-point energies. Vertical ones have none. An affinity is positive where the anion lies below the neutral.", "neutrals_whose_search_was_refined_in_PBE0-D3(BJ)_in_dft": ["Nb(NMe2)5", "Nb(NMe2)4", "NMe2"]}, "checks_against_measurements": ["On 24 measured vertical ionisation energies of transition metals' compounds (d⁰ and d¹⁰ halides and oxides, metallocenes and two carbonyls), ωB97M-V is off by a mean of 0.22 eV (2.3%), which passes the limit of 5% that was set beforehand, as do its trends. It had no case like this one, so this counts as unchecked.", "On 23 measured adiabatic ionisation energies of transition metals' compounds (small oxides, carbonyls, Cp compounds and three monofluorides), ωB97M-V is off by a mean of 0.22 eV (2.9%), which passes the limit of 5% that was set beforehand, as do its trends. It had no case like this one, so this counts as unchecked.", "On 36 measured adiabatic electron affinities of transition metals' compounds (mostly oxides and carbonyls, with only two halides), ωB97M-V is off by a mean of 0.20 eV (9.8%), which passes the limit of 12% that was set beforehand, as do its trends. It had no case like this one, so this counts as unchecked.", "On 14 measured vertical detachment energies (two thirds of them of metal halides' closed-shell anions), ωB97M-V is off by a mean of 0.13 eV (2.7%), but that is too few to judge. It gave no value for 1 more. Its mean signed error is -2.0%, and its largest is 0.22 eV. Its differences between related molecules are 17% off, and 5 of the 5 that are clearly not zero have the right sign. The other methods' mean errors are PBE0-D3(BJ) 11.1% on 14, r²SCAN-D4 15.0% on 14, B2GP-PLYP-D3(BJ) 5.4% on 14, CCSD(T) 1.2% on 14.", "On 16 measured thresholds of dissociative ionisation (of halomethanes, three hydrides and three carbonyls), ωB97M-V is off by a mean of 0.25 eV (2.1%), which passes the limit of 3% that was set beforehand, as do its trends. It had no case like this one, so this counts as unchecked.", "Vertical affinities and the other thresholds have no check of their own."], "check_of_the_search": "120 of these molecules, of up to 25 atoms, were drawn at random and calculated again from other starts, with twice the search. Of 63 main-group ones, 59 kept their ionisation energies and adiabatic affinity within 0.05 eV (about 0.5% of an ionisation energy), and in 1 a value changed by over 0.2 eV or only one search found the ion. Of 57 with a transition metal, 54 kept their ionisation energies and adiabatic affinity within 0.05 eV (about 0.5% of an ionisation energy), and in none a value changed by over 0.2 eV or only one search found the ion.", "check_in_a_second_code": "Psi4 1.11 repeated ωB97M-V's single points for 56 small molecules drawn at random, from its own first guess and with no search for the electronic state. Of 99 adiabatic ionisation energies and affinities, 88 agree within 0.02 eV (about 0.2% of an ionisation energy, or 1% of an affinity), and 9 differ by over 0.1 eV. In 8 of those Psi4's total energies are the higher, as they would be if it stopped in a higher state. The median difference is 0.3 meV. ", "doubts": ["Some of these results are doubtful; see the notes after them."], "ionisation": {"vertical_ionisation_energy": {"eV": {"ωB97M-V": 7.05, "PBE0-D3(BJ)": 6.67, "r²SCAN-D4": 6.4, "B2GP-PLYP-D3(BJ)": 6.91}, "agreement": "They agree on its sign, and span 0.65 eV (9% of ωB97M-V's).", "of_which_eV": {"spin–orbit": 0.0}}, "adiabatic_ionisation_energy": {"eV": {"ωB97M-V": 6.16, "PBE0-D3(BJ)": 5.96, "r²SCAN-D4": 5.91, "B2GP-PLYP-D3(BJ)": 6.07}, "agreement": "They agree on its sign, and span 0.25 eV (4% of ωB97M-V's).", "of_which_eV": {"zero-point": -0.03, "spin–orbit": 0.0}}, "the_ion's_relaxation_from_the_neutral's_structure_in_ωB97M-V_eV": -0.87, "the_orbital_that_is_emptied_in_ωB97M-V": {"percent_on": {"N 2p": 76, "H 1s": 16}, "rms_radius_Å": 2.2, "without_that_electron_it_is_a": "doublet"}}, "attachment": {"adiabatic_electron_affinity": {"eV": {"ωB97M-V": 0.55, "PBE0-D3(BJ)": 0.35, "r²SCAN-D4": 0.25, "B2GP-PLYP-D3(BJ)": 0.15}, "agreement": "They agree on its sign, and span 0.40 eV (73% of ωB97M-V's).", "of_which_eV": {"zero-point": 0.15, "spin–orbit": 0.0}}, "anion's_vertical_detachment_energy": {"eV": {"ωB97M-V": 1.0, "PBE0-D3(BJ)": 0.78, "r²SCAN-D4": 0.57, "B2GP-PLYP-D3(BJ)": 0.53}, "agreement": "They agree on its sign, and span 0.47 eV (47% of ωB97M-V's).", "of_which_eV": {"spin–orbit": 0.0}}, "the_extra_electron's_orbital_in_the_relaxed_anion_in_ωB97M-V": {"percent_on": {"Nb 4d": 75, "N 2p": 15}, "rms_radius_Å": 1.8, "without_that_electron_it_is_a": "singlet"}, "notes": ["At the neutral's structure, Nb(NMe2)5⁻ isn't bound in these calculations, so no vertical affinity is given."]}, "breaking": {"a_threshold_is": "The least energy that an electron has to bring, for two parts at rest in their lowest forms. An ion can appear later than that, since no barrier or rate of breaking is calculated, and attachment happens only at the molecule's resonances, which aren't calculated either. A negative threshold means that the step gives out energy. To break a bond into neutrals or an ion pair, an electron usually has to excite the molecule first, which can take several eV more than the energy given. Only the breaks that are listed were calculated, and another, such as one within a ligand or the loss of H2 or HX, may need less.", "breaks": [{"parts": [{"species": "Nb(NMe2)4", "name": "tetrakis(dimethylamido)niobium", "spins": {"Nb(NMe2)4": "doublet", "Nb(NMe2)4⁺": "singlet", "Nb(NMe2)4⁻": "singlet"}, "in_ωB97M-V_eV": {"adiabatic ionisation energy": 4.98, "adiabatic electron affinity": -0.25}}, {"species": "NMe2", "name": "dimethylaminyl radical", "spins": {"NMe2": "doublet", "NMe2⁺": "singlet", "NMe2⁻": "singlet"}, "in_ωB97M-V_eV": {"adiabatic ionisation energy, to NMe2⁺ (rearranged)": 5.76, "adiabatic electron affinity": 0.47}, "notes": ["NMe2⁺ has 1 stretched or broken C–H bond (1.97 Å) and 1 new N–H contact at a bonding distance (1.02 Å).", "In the search's def2-SVP, the lowest form with the neutral's bonds is a triplet 3.2 eV higher, which may not be a minimum."]}], "thresholds": [{"bond dissociation energy at 0 K": "Nb(NMe2)5 → Nb(NMe2)4 + NMe2", "eV": {"ωB97M-V": 2.07, "PBE0-D3(BJ)": 1.98, "r²SCAN-D4": 2.12, "B2GP-PLYP-D3(BJ)": 2.35}, "agreement": "They agree on its sign, and span 0.37 eV (18% of ωB97M-V's).", "of_which_eV": {"zero-point": -0.2, "spin–orbit": 0.0}}, {"dissociative ionisation": "e⁻ + Nb(NMe2)5 → Nb(NMe2)4⁺ + NMe2 + 2 e⁻", "eV": {"ωB97M-V": 7.05, "PBE0-D3(BJ)": 6.84, "r²SCAN-D4": 6.82, "B2GP-PLYP-D3(BJ)": 6.99}, "agreement": "They agree on its sign, and span 0.23 eV (3% of ωB97M-V's).", "of_which_eV": {"zero-point": -0.12, "spin–orbit": 0.0}, "dissociation_energy_of_Nb(NMe2)5⁺_into_these_in_ωB97M-V_eV": 0.9}, {"dissociative ionisation": "e⁻ + Nb(NMe2)5 → Nb(NMe2)4 + NMe2⁺ (rearranged) + 2 e⁻", "eV": {"ωB97M-V": 7.83, "PBE0-D3(BJ)": 7.87, "r²SCAN-D4": 8.12, "B2GP-PLYP-D3(BJ)": 8.08}, "agreement": "They agree on its sign, and span 0.29 eV (4% of ωB97M-V's).", "of_which_eV": {"zero-point": -0.05, "spin–orbit": 0.0}, "dissociation_energy_of_Nb(NMe2)5⁺_into_these_in_ωB97M-V_eV": 1.67}, {"dissociative attachment": "e⁻ + Nb(NMe2)5 → Nb(NMe2)4⁻ + NMe2", "eV": {"ωB97M-V": 2.32, "PBE0-D3(BJ)": 2.3, "r²SCAN-D4": 2.35, "B2GP-PLYP-D3(BJ)": 2.71}, "agreement": "They agree on its sign, and span 0.41 eV (18% of ωB97M-V's).", "of_which_eV": {"zero-point": -0.37, "spin–orbit": 0.0}, "dissociation_energy_of_Nb(NMe2)5⁻_into_these_in_ωB97M-V_eV": 2.87}, {"dissociative attachment": "e⁻ + Nb(NMe2)5 → Nb(NMe2)4 + NMe2⁻", "eV": {"ωB97M-V": 1.6, "PBE0-D3(BJ)": 1.58, "r²SCAN-D4": 1.72, "B2GP-PLYP-D3(BJ)": 1.88}, "agreement": "They agree on its sign, and span 0.30 eV (19% of ωB97M-V's).", "of_which_eV": {"zero-point": -0.28, "spin–orbit": 0.0}, "dissociation_energy_of_Nb(NMe2)5⁻_into_these_in_ωB97M-V_eV": 2.15}, {"ion pair": "e⁻ + Nb(NMe2)5 → Nb(NMe2)4⁺ + NMe2⁻ + e⁻", "eV": {"ωB97M-V": 6.59, "PBE0-D3(BJ)": 6.44, "r²SCAN-D4": 6.42, "B2GP-PLYP-D3(BJ)": 6.53}, "agreement": "They agree on its sign, and span 0.17 eV (3% of ωB97M-V's).", "of_which_eV": {"zero-point": -0.2, "spin–orbit": 0.0}}]}], "notes": ["In ωB97M-V the lowest dissociative ionisation here is e⁻ + Nb(NMe2)5 → Nb(NMe2)4⁺ + NMe2 + 2 e⁻, at 7.05 eV. It's the lowest in the other methods too.", "In ωB97M-V the lowest dissociative attachment here is e⁻ + Nb(NMe2)5 → Nb(NMe2)4 + NMe2⁻, at 1.60 eV. It's the lowest in the other methods too."]}, "structures": [{"species": "Nb(NMe2)5", "spin": "singlet", "in_ωB97X-D3(BJ)": {"parts": [{"part": "Nb", "count": 1, "Hirshfeld_charge_e": 0.85}, {"part": "NMe2", "count": 2, "distances_Å": {"Nb–N": 2.015}, "Hirshfeld_charge_e": -0.17}, {"part": "NMe2", "count": 2, "distances_Å": {"Nb–N": 2.032}, "Hirshfeld_charge_e": -0.18}, {"part": "NMe2", "count": 1, "distances_Å": {"Nb–N": 1.98}, "Hirshfeld_charge_e": -0.14}], "angles_degrees": {"N–Nb–N": [85, 87, 102, 110, 140, 157]}, "zero_point_energy_eV": 11.243, "atoms_Å": "Nb 0.000 0.000 0.000; C -3.008 -0.683 0.337; N -1.989 0.120 -0.298; C -2.552 1.197 -1.085; H -3.725 -1.090 -0.404; H -3.602 -0.098 1.070; H -2.554 -1.529 0.873; H -3.176 0.796 -1.909; H -1.759 1.811 -1.535; H -3.195 1.874 -0.487; C 1.147 -0.216 2.875; N 1.317 -0.444 1.459; C 2.505 -1.219 1.168; H 0.274 0.428 3.060; H 0.992 -1.163 3.434; H 2.037 0.274 3.318; H 2.507 -2.205 1.674; H 3.415 -0.680 1.498; H 2.598 -1.404 0.089; C -1.289 2.414 1.614; N -0.189 1.816 0.891; C 1.041 2.555 1.133; H -2.195 1.803 1.513; H -1.061 2.506 2.696; H -1.513 3.435 1.248; H 1.884 2.109 0.585; H 0.937 3.606 0.802; H 1.312 2.571 2.207; C -0.888 -2.480 -1.395; N -0.212 -2.011 -0.196; C -0.091 -3.081 0.769; H -0.983 -1.673 -2.136; H -0.321 -3.308 -1.865; H -1.906 -2.858 -1.179; H 0.562 -3.896 0.396; H -1.076 -3.539 0.993; H 0.327 -2.706 1.711; C 0.999 1.801 -2.240; N 0.965 0.466 -1.665; C 1.726 -0.483 -2.458; H 0.444 2.509 -1.611; H 0.551 1.811 -3.252; H 2.040 2.168 -2.333; H 2.794 -0.194 -2.511; H 1.343 -0.533 -3.496; H 1.664 -1.490 -2.024"}}, {"species": "Nb(NMe2)5⁺", "spin": "doublet", "⟨S²⟩_in_ωB97M-V": 0.76, "starts_relaxed": {"by the learned potential": 37, "by DFT": 2}, "in_ωB97X-D3(BJ)": {"parts": [{"part": "Nb", "count": 1, "Hirshfeld_charge_e": 0.86, "Hirshfeld_spin": -0.04}, {"part": "NMe2", "count": 3, "distances_Å": {"Nb–N": 1.959}, "Hirshfeld_charge_e": -0.05, "Hirshfeld_spin": 0.0}, {"part": "NMe2", "count": 1, "distances_Å": {"Nb–N": 1.944}, "Hirshfeld_charge_e": 0.05, "Hirshfeld_spin": 0.13}, {"part": "NMe2", "count": 1, "distances_Å": {"Nb–N": 2.356}, "Hirshfeld_charge_e": 0.23, "Hirshfeld_spin": 0.9}], "angles_degrees": {"N–Nb–N": [80, 86, 93, 97, 118, 120, 173]}, "zero_point_energy_eV": 11.217, "atoms_Å": "Nb 0.000 0.000 0.000; C -2.893 -0.517 0.629; N -1.914 0.411 0.072; C -2.542 1.558 -0.570; H -3.590 -0.871 -0.151; H -3.489 -0.028 1.420; H -2.396 -1.394 1.066; H -3.180 1.239 -1.413; H -1.788 2.256 -0.960; H -3.178 2.113 0.142; C 0.244 -0.471 2.945; N 0.936 -0.302 1.677; C 2.383 -0.414 1.760; H -0.845 -0.406 2.802; H 0.477 -1.452 3.394; H 0.544 0.312 3.663; H 2.681 -1.394 2.173; H 2.801 0.372 2.414; H 2.838 -0.308 0.763; C -0.508 2.839 1.699; N 0.328 2.226 0.696; C 1.602 2.885 0.543; H -1.421 2.251 1.852; H 0.038 2.935 2.655; H -0.782 3.862 1.382; H 2.235 2.344 -0.169; H 1.449 3.920 0.186; H 2.119 2.958 1.518; C -0.850 -2.255 -1.634; N -0.166 -1.918 -0.388; C 0.269 -3.102 0.331; H -1.173 -1.346 -2.165; H -0.185 -2.823 -2.309; H -1.746 -2.870 -1.439; H 0.966 -3.704 -0.280; H -0.590 -3.750 0.584; H 0.778 -2.821 1.262; C 0.811 1.647 -2.418; N 1.062 0.487 -1.574; C 2.084 -0.393 -2.130; H 0.059 2.310 -1.969; H 0.443 1.340 -3.413; H 1.733 2.236 -2.568; H 3.054 0.132 -2.203; H 1.805 -0.731 -3.144; H 2.221 -1.282 -1.499"}}, {"species": "Nb(NMe2)5⁻", "spin": "doublet", "⟨S²⟩_in_ωB97M-V": 0.75, "starts_relaxed": {"by the learned potential": 37, "by DFT": 2}, "in_ωB97X-D3(BJ)": {"parts": [{"part": "Nb", "count": 1, "Hirshfeld_charge_e": 0.79, "Hirshfeld_spin": 0.78}, {"part": "NMe2", "count": 2, "distances_Å": {"Nb–N": 2.074}, "Hirshfeld_charge_e": -0.35, "Hirshfeld_spin": 0.01}, {"part": "NMe2", "count": 2, "distances_Å": {"Nb–N": 2.123}, "Hirshfeld_charge_e": -0.38, "Hirshfeld_spin": 0.06}, {"part": "NMe2", "count": 1, "distances_Å": {"Nb–N": 2.046}, "Hirshfeld_charge_e": -0.33, "Hirshfeld_spin": 0.07}], "angles_degrees": {"N–Nb–N": [89, 93, 112, 135, 175]}, "zero_point_energy_eV": 11.091, "atoms_Å": "Nb 0.000 0.000 0.000; C 2.375 -1.131 -1.740; N 1.517 -0.019 -1.415; C 1.728 1.058 -2.355; H 2.183 -1.524 -2.765; H 2.231 -1.959 -1.036; H 3.451 -0.842 -1.713; H 1.553 0.721 -3.401; H 1.047 1.894 -2.148; H 2.770 1.453 -2.323; C -0.767 3.018 0.563; N 0.279 2.094 0.210; C 1.564 2.730 0.338; H -1.745 2.515 0.568; H -0.835 3.892 -0.129; H -0.616 3.446 1.582; H 1.735 3.164 1.353; H 2.375 2.011 0.143; H 1.695 3.580 -0.374; C -0.873 -1.166 2.744; N -0.086 -0.162 2.066; C 0.452 0.772 3.024; H -0.269 -1.769 3.460; H -1.325 -1.859 2.022; H -1.693 -0.703 3.338; H -0.350 1.291 3.599; H 1.054 1.542 2.530; H 1.096 0.265 3.778; C 0.685 -3.014 0.686; N -0.097 -2.119 -0.126; C -0.686 -2.837 -1.227; H 1.202 -2.461 1.486; H 0.063 -3.803 1.174; H 1.461 -3.566 0.102; H -1.199 -2.147 -1.912; H 0.082 -3.380 -1.826; H -1.426 -3.610 -0.903; C -2.960 -0.670 -0.648; N -1.850 0.231 -0.844; C -2.223 1.318 -1.717; H -2.674 -1.498 0.016; H -3.331 -1.112 -1.602; H -3.828 -0.148 -0.186; H -3.079 1.914 -1.324; H -2.536 0.943 -2.718; H -1.377 2.004 -1.865"}}], "notes_on_the_results": {"doubts": ["The triplet of Nb(NMe2)4⁻ lies too close to its singlet to be sure of its spin."]}, "run_times": ["ωB97X-D3(BJ) relaxations of a neutral species, with its vibrations, and its single points in four functionals and with spin–orbit coupling, and its ions at that structure, its Hartree–Fock orbitals and its dipole in small fields, in PySCF (46 atoms): 3,424 s on 32 vCPUs (AMD EPYC).", "search over the ions' shapes, conformers and spins, with the learned potential OrbMol-v2, 3 runs (9 to 46 atoms): 78 to 545 s each on 4 vCPUs (AMD EPYC).", "ωB97X-D3(BJ) relaxations of a cation, with its vibrations, and its single points in four functionals and with spin–orbit coupling, in PySCF (46 atoms): 6,155 s on 32 vCPUs (AMD EPYC).", "ωB97X-D3(BJ) relaxations of an anion, with its vibrations, and its single points in four functionals and with spin–orbit coupling, in PySCF (46 atoms): 14,218 s on 32 vCPUs (AMD EPYC).", "ωB97X-D3(BJ) relaxations of a neutral species, with its vibrations, and its single points in four functionals and with spin–orbit coupling, and its ions at that structure, its Hartree–Fock orbitals and its dipole in small fields, in PySCF (37 atoms): 4,546 s on 16 vCPUs (AMD EPYC).", "ωB97X-D3(BJ) relaxations of a cation, with its vibrations, and its single points in four functionals and with spin–orbit coupling, in PySCF (37 atoms): 2,981 s on 16 vCPUs (AMD EPYC).", "ωB97X-D3(BJ) relaxations of an anion, with its vibrations, and its single points in four functionals and with spin–orbit coupling, in PySCF (37 atoms): 5,772 s on 16 vCPUs (AMD EPYC).", "ωB97X-D3(BJ) relaxations of a neutral species, with its vibrations, and its single points in four functionals and with spin–orbit coupling, and its ions at that structure, its Hartree–Fock orbitals and its dipole in small fields, in PySCF (9 atoms): 333 s on 4 vCPUs (AMD EPYC).", "ωB97X-D3(BJ) relaxations of a cation, with its vibrations, and its single points in four functionals and with spin–orbit coupling, in PySCF (9 atoms): 185 s on 4 vCPUs (Intel Xeon).", "ωB97X-D3(BJ) relaxations of an anion, with its vibrations, and its single points in four functionals and with spin–orbit coupling, in PySCF (9 atoms): 236 s on 4 vCPUs (AMD EPYC)."]}